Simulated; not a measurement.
{"formula": "Cs2LiCu3F12", "space_group": "R-3m", "property": "orbital make-up of the electronic states", "method": {"name": "r²SCAN, with Löwdin's projections of the states", "program": "our DFT code", "known_error": "In our tests on 61 crystals, our DFT code and VASP agreed within 0.05 eV on a centre and 1 point on a share nine times in ten, but another choice of orbitals often changes a share by 10 to 60% of itself, and typically moves a centre by 0.1 eV, or by 0.3 for an early metal's d and 0.7 for a metal's p."}, "notes": ["Our DFT code projects the states on free atoms' orbitals, made orthogonal by Löwdin's method, and our own script averages over energy, so counts and shares are approximate.", "A shell's centre is the mean energy of the middle 80% of its filled states, over all its element's atoms, and its marks are the means around their 10% and 90% points. Its count includes its share of the bonds, so a formally empty shell has one too.", "What a shell has below the lowest energy that is counted, as in the 2s bands of N, O and F, is left out, so its count can be short.", "Energies are from the valence-band top, and states are counted down to −12 eV, or −17 for Cs 5p. A shell may have gaps between its marks, so its centre is a mean and needn't be a level. Weight in a distant band can pull a mark far out, and the centre too.", "The shares of the highest filled and the lowest empty state are means over any states that are degenerate with them. Those within 0.3 eV can differ, since a flatter band nearby can outweigh that state.", "The rest of the states lies in shells that aren't named, such as most elements' outer s, or in no orbital, as between the atoms. Most metals' empty p shells aren't projected on, so their neighbours' counts and shares take in part of that weight.", "The empty d shell of Cs isn't projected on, so the other atoms' shares take in part of that weight.", "These states are calculated without spin–orbit coupling, which would split Cs 5p.", "The remaining notes are on the crystal's structure and ground state.", "r²SCAN can choose the wrong magnetic order, or give one to a crystal that really has none."], "caution": "The crystal's structure or ground state is in some doubt; see the notes after the results.", "structure": {"cell": {"a": 7.146, "c": 17.593}, "sites": [["Cs", "6c", 0, 0, 0.3715], ["Li", "3a", 0, 0, 0], ["Cu", "9d", 0.5, 0, 0.5], ["F", "18h", 0.1288, 0.8712, 0.1858], ["F", "18h", 0.1361, 0.8639, 0.9359]], "relaxed_in": "r²SCAN", "starting_structure": "a calculated one from the Alexandria database"}, "values": {"filled_shells": {"Cs 5p": {"electrons_per_atom": 6.0, "centre_eV": -4.73, "lower_mark_eV": -5.2, "upper_mark_eV": -3.7}, "Cu 3d": {"electrons_per_atom": 8.7, "centre_eV": -3.53, "lower_mark_eV": -5.7, "upper_mark_eV": -1.1}, "F 2p": {"electrons_per_atom": 5.7, "centre_eV": -2.23, "lower_mark_eV": -5.1, "upper_mark_eV": -0.6}}, "shares_within_0.3_eV_of_the_valence_band_top_percent": {"F 2p": 72, "Cu 3d": 26, "the rest": 2}, "shares_within_0.3_eV_of_the_conduction_band_bottom_percent": {"Cu 3d": 62, "F 2p": 35, "the rest": 3}, "shares_of_the_highest_filled_state_percent": {"F 2p": 72, "Cu 3d": 26, "the rest": 2}, "shares_of_the_lowest_empty_state_percent": {"Cu 3d": 62, "F 2p": 35, "the rest": 3}}, "ground_state": {"method": "r²SCAN", "program": "our DFT code", "energy_above_hull_meV_per_atom": 0, "magnetic_order": "antiferromagnetic"}, "notes_on_the_results": {"notes": ["The highest energy at which Cs 5p holds most of the states is −4.69 eV, with no empty range between that and the next filled states.", "The remaining notes are on the crystal's structure and ground state.", "In rougher runs, whose k-points may differ, another magnetic order lies only 0.8 meV per Cu above the one that is given, and has a gap in r²SCAN that is about 0.4 eV narrower.", "A non-collinear magnetic order, of which none was calculated, is likely to be lower.", "In its magnetic order, a distortion shifts atoms by up to 0.05 Å, which is averaged out in the structure that is given.", "Without a U, the gap in r²SCAN of a compound with moments on an open d shell can be several times too narrow."]}, "run_times": {"this_property": ["Our DFT code, r²SCAN single point with density of states (36 atoms, 75 k-points, 500-point k-mesh for the density of states, spin-polarised): 8.3 min on 16 vCPUs (Intel Xeon)."]}}